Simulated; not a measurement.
{"formula": "Y6Si2TeS3", "space_group": "C2/m", "property": "relaxed structure and formation energy", "method": {"name": "r²SCAN", "program": "dft", "known_error": "On compounds other than oxides and halides in our tests, it missed measured formation enthalpies by 0.06 eV per atom and volumes by 1.6% on average. Its competing phases and elements may have used any of our builds. Put on one zero, their energies agreed within 0.13 meV per atom in nine of ten, but about one magnetic run in fifty ended in another state."}, "notes": ["A learned potential took the relaxation's first steps, and DFT finished it. No distortion of lower symmetry was looked for, except any that an order of spins or orbitals brings, so the crystal may be unstable against one.", "The values with spin–orbit coupling rest on a further run, with no atom moved. All the others leave it out.", "The hull is built from a list of measured and predicted phases of these elements, in the same method. Most of those were relaxed by a learned potential and then loosely by DFT, which in a few left the potential's cell as it was.", "In our tests the cohesive energies of 22 transition metals missed by 0.4 eV per atom on average, and a compound carries its elements' errors in proportion.", "The states at the Fermi level are averaged over about 0.1 eV.", "A label such as Y1 counts that element's sites, in the structure's order.", "The formation energy is relative to hcp Y (ferromagnetic in r²SCAN, unlike the real metal; the moments lower that metal by about 40 meV per Y atom), diamond Si, trigonal Te and orthorhombic S₈.", "Our list of phases has no other structure of this formula, so none was compared."], "values": {"formation_energy_eV_per_atom": -1.715, "energy_above_hull_meV_per_atom": 57, "cohesive_energy_eV_per_atom": 5.48, "band_gap_eV": 0.0, "states_at_fermi_level_per_eV_per_atom": 0.28, "unenhanced_sommerfeld_coefficient_mJ_per_K2_per_mol_of_atoms": 0.66, "density_g_per_cm3": 4.69, "volume_Å3_per_atom": 24.02, "magnetic_order": "none", "formation_energy_with_spin_orbit_eV_per_atom": -1.714, "band_gap_with_spin_orbit_eV": 0.0, "states_at_fermi_level_with_spin_orbit_per_eV_per_atom": 0.28, "dimensions_of_bonding": 3, "is_polar": false, "nearest_neighbours_Å": {"Y–S": 2.75, "Y–Si": 2.8, "Y–Te": 3.03}, "neighbours": {"Y1": "3 Si (1 at 2.85 and 2 at 2.87 Å) and 3 S (1 at 2.91 and 2 at 2.93 Å)", "Y2": "3 S (1 at 2.79 and 2 at 2.94 Å), 2 Si at 2.83 Å and 1 Te at 3.03 Å [YS₃Te, with angles of 84, 88, 92 and 175°]", "Y3": "3 S (2 at 2.75 and 1 at 2.92 Å), 1 Si at 2.80 Å and 2 Te at 3.03 Å", "Si": "6 Y at 2.80 to 2.87 Å [octahedron, angles 88 to 95°]", "Te": "6 Y at 3.03 Å [TeY₆ octahedron, angles 84 to 96°]", "S1": "6 Y (4 at 2.75 and 2 at 2.91 Å) [SY₆ octahedron, angles 85 to 95°]", "S2": "6 Y at 2.79 to 2.94 Å [SY₆ octahedron, angles 87 to 98°]"}, "shortest_distances_of_other_pairs_Å": {"Y–Y": 3.7}, "lowest_mixture_of_other_formulas": [{"formula": "Y3SiS2", "space_group": "Immm", "share_of_atoms": 0.75, "formation_energy_eV_per_atom": -1.88, "structure_is_from": "the Materials Project"}, {"formula": "Y3SiTe2", "space_group": "Fddd", "share_of_atoms": 0.25, "formation_energy_eV_per_atom": -1.445, "structure_is_by_analogy": true}], "energy_above_that_mixture_meV_per_atom": 57}, "structure": {"cell": {"a": 17.699, "b": 4.069, "c": 8.197, "beta": 102.5}, "sites": [["Y", "4i", 0.1682, 0, 0.582], ["Y", "4i", 0.1749, 0, 0.0997], ["Y", "4i", 0.4952, 0, 0.7235], ["Si", "4i", 0.3331, 0, 0.6648], ["Te", "2a", 0, 0, 0], ["S", "2c", 0, 0, 0.5], ["S", "4i", 0.3366, 0, 0.1635]], "relaxed_in": "r²SCAN", "before_relaxation": {"source": "a calculated one from the Alexandria database", "space_group": "C2/m", "cell": {"a": 17.712, "b": 4.071, "c": 8.207, "beta": 102.51}, "sites": [["Y", "4i", 0.1679, 0, 0.5824], ["Y", "4i", 0.1752, 0, 0.0994], ["Y", "4i", 0.4954, 0, 0.7229], ["Si", "4i", 0.3328, 0, 0.6645], ["Te", "2a", 0, 0, 0], ["S", "2c", 0, 0, 0.5], ["S", "4i", 0.3367, 0, 0.1637]]}}, "notes_on_the_results": {"notes": ["Through its 3 S, Y1 shares edges with 3 Y, and corners with 9 Y (Y–S–Y 87 to 180°). Through its 1 Te and 3 S, Y2 shares edges with 5 Y, and corners with 10 Y (Y–S/Te–Y 86 to 180°). Through its 2 Te and 3 S, Y3 shares edges with 8 Y, and corners with 9 Y (Y–S/Te–Y 86 to 180°). That count leaves out Si.", "No lower state came from starting with parallel spins."]}, "run_times": {"relaxation_and_ground_state": ["The learned potential PET-MAD, first guess at the structure, which DFT may not use (12 atoms): 14 s on 4 vCPUs (AMD EPYC).", "r²SCAN single point, 2 runs (12 atoms): 16 s (135 k-points, light settings) and 18 s (36 k-points, spin-polarised) on 4 vCPUs (AMD EPYC).", "r²SCAN single point, 3 runs (12 atoms): from 7 s (135 k-points, spin-polarised, light settings) to 11 s (288 k-points) on 16 vCPUs (AMD EPYC), summing to 27 s.", "r²SCAN relaxation (12 atoms, 162 k-points, 5 steps): 14 s on 16 vCPUs (AMD EPYC).", "r²SCAN single point with band energies (12 atoms, 160 k-points, bands at 225 k-points): 15 s on 16 vCPUs (AMD EPYC).", "r²SCAN single point with density of states (12 atoms, 80 k-points, 640-point k-mesh for the density of states): 15 s on 16 vCPUs (AMD EPYC).", "r²SCAN+SOC single point with density of states (12 atoms, 80 k-points, 640-point k-mesh for the density of states): 49 s on 16 vCPUs (AMD EPYC).", "Together these used 35 vCPU-minutes."]}}